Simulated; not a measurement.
{"film": "amorphous In–Zn oxide (In:Zn = 1:5)", "defect": "one added H", "method": "Plane-wave PAW DFT in VASP 6.6.1, with the potentials In_d, Ga_d_GW, Zn, O and H, at 450 eV, in a periodic amorphous cell of about 72 metal atoms, made self-consistent at the one k-point (¼, ¼, ¼). Each run begins with a rough one in PBEsol, which in a charged cell gives a BRMIX warning, as it starts from neutral atoms. Every run is a single point at a structure that r²SCAN relaxed in our DFT code, in a cell that a learned potential had quenched. A defect's structure is a minimum from a search about one site. It needn't be the lowest there, nor its charge the stable one. The cell has one defect for about 100 O, and a uniform background cancels any charge. Its O are matched to the perfect film's by the least movement, which also names any vacant site, and a distance from the defect is from the nearest of that site and its H. r²SCAN and LAK are meta-GGAs, and HSE06 is a screened hybrid. A shift is a core electron's binding energy, as XPS sees it, less its element's mean in the perfect cell. An initial-state shift has no hole, and is that of the depth of r²SCAN's 1s level, for the metals too. A shift with the hole comes from the cost in total energy of taking an electron from one atom's O 1s, In 3d, Ga 2p or Zn 2p shell and out of the cell, while the valence electrons relax, without spin, and the atoms and the other core electrons are held. That cost less the 1s level's depth is set against its mean over eight O, or two atoms of that metal, drawn at random from the perfect cell, and the difference is added to the initial-state shift. A defect's cell is aligned with the perfect one on the levels of the half of the atoms that lie furthest from the defect. The atoms described are any hydroxyl's O, the nearest metal to any H on metal and, where electrons are trapped, the nearby metal or pair of metals whose spheres gain most s electrons in r²SCAN. Beside an H, those must also match the metals that hold the electrons in our DFT code. If that leaves no O or no metal, the most changed one is added, which is that within 4 Å whose 1s level the defect moves most, up or down. In, Ga and Zn count as bonded to O within 2.65, 2.35 and 2.5 Å, and to H within 2.45, 2.2 and 2.25, and H to O within 1.3.", "film's_making": "The film is modelled by 6 cubic, periodic and stoichiometric cells of 150 atoms, with no surface and no hydrogen of their own. A learned potential cooled each from a melt, at 30 K/ps from 1,900 to 700 K, at no pressure. Most compositions were cooled more slowly, but those like this one then tend to crystallise. 2 more of this film's cells were dropped for beginning to crystallise. r²SCAN relaxed the cells to zero pressure, though a cube keeps a shear stress of about 1 GPa, and aged them: it put a vacancy (neutral, and +2) or a proton at each O, or a hydride beside each metal atom, relaxed, undid that and relaxed again, and kept any form that was over 0.04 eV lower with no O–O or metal–metal bond. A wider search can still find lower ones. A sputtered or ALD film isn't made so, and its structure may differ.", "known_errors": "An initial-state shift can have the wrong sign beside a defect: in our first 450 or so defects, r²SCAN's hole added 0.4 to 1.0 eV at a hydroxyl, and took 0.3 to 1.0 eV from a metal with trapped electrons, 0.2 ± 0.1 from a hydride's metal and 0.1 ± 0.2 from an O beside a vacancy. Beside a charged defect that was alone, with no free carriers, the shifts would be roughly 0.2 eV higher for each positive charge and lower for each negative one, which can be 100% of them, and that isn't added. The few drawn atoms leave the zero of the shifts with a hole unsure by about 0.04 eV, or 8% of a shift of 0.5 eV. In five defects' cells, a cutoff of 600 eV or four k-points moved r²SCAN's shifts by at most 0.01 eV, or 2% of their mean size. Between gases, such shifts were within about 5% of those of PySCF with all electrons, though each metal had only two or three gases. No larger cell was tried, and no second code has repeated a film.", "lab_check": "Against hydroxyls' measured O 1s shifts in eight crystalline hydroxides and oxyhydroxides, r²SCAN's were 14% (0.16 eV) off on average, mostly too small, which passes our bar of 25%. LAK's and HSE06's were 12% off. In amorphous InGaZnO₄, ZnGa₂O₄ and ZnAl₂O₄, seven separations of O 1s from a metal's line, less the same in that metal's own oxide, were 92% (0.23 eV) off in r²SCAN, which misses that bar, though the sources themselves scatter by 0.1 to 0.3 eV. The shifts of metal–metal bonds in GaSe and InSe had the right sign and were 33% too small, but are too few for a test. No shift at a vacancy or a hydride was checked.", "series": "XPS shifts: added H atoms in amorphous In–Zn oxide (In:Zn = 1:5)", "cell": {"name": "cell 6, site 103", "atoms_with_no_defect": "In12 Zn60 O78", "side_Å": 12.22, "film's_density_g/cm³": 5.92}, "charge": "−1", "hydrogen_is": "a hydroxyl", "atoms_within_4_Å_of_the_defect_or_described_below,_by_their_numbers_in_this_cell,_xyz_in_Å": "H 150: 0.00 0.00 0.00; O 103: -0.79 -0.26 -0.52; O 115: 0.50 1.64 0.69; Zn 68: -1.23 1.89 -0.32; Zn 12: -1.73 -1.73 0.47; Zn 56: -0.33 -0.68 -2.38; Zn 20: 1.70 1.58 -1.01; In 11: -0.26 0.99 2.59; Zn 71: 2.70 -0.52 0.71; O 142: 1.70 -0.14 2.32; O 111: 0.87 -2.15 -1.86; O 91: -0.36 -2.55 1.50; O 136: 2.77 0.01 -1.18; Zn 13: 0.94 -2.89 -0.03; O 121: -2.22 0.94 1.86; O 137: 0.23 2.57 -1.80; Zn 14: 0.92 -1.86 2.87; O 102: -3.05 1.42 -1.16; O 93: 2.48 -2.47 1.05; Zn 27: 1.85 2.90 1.49; Zn 45: -3.45 -0.50 -1.47; O 83: -3.59 -1.23 0.41; O 116: -2.21 -1.19 -2.92; Zn 41: 2.72 -1.58 -2.31; O 122: 0.02 0.30 -3.98; Zn 16: 0.47 2.85 4.27", "about_this_form": ["In r²SCAN this form's highest filled level lies over the conduction edge or within 0.3 eV of it, so in a larger cell the band may take its electrons.", "Its H is bonded as at charge +1, and metals nearby trap the two further electrons. Except in Ga-rich films with no In, such forms nearly always lie over their site's form at +1 in HSE06, even with the Fermi level at the conduction edge.", "The film doesn't go back once this defect is undone, so its changes include a lasting rearrangement."], "atoms": [{"line": "O 1s of atom 103", "is": "a hydroxyl's O", "neighbours_(and_how_many_O_each_metal_has)": "Zn at 1.96 Å (4 O), Zn at 2.00 Å (4 O), Zn at 2.21 Å (5 O); H at 0.976 Å", "from_the_defect_Å": 0.98, "in_the_perfect_film": "Zn at 2.00 Å (4 O), Zn at 2.04 Å (4 O), Zn at 2.05 Å (4 O), In at 2.26 Å (5 O)", "moved_from_there_Å": 0.53, "initial-state_shift_in_r²SCAN_eV": 0.61, "of_which_the_change_from_the_perfect_film_eV": 0.39, "shift_with_the_hole_eV": {"r²SCAN": 1.4, "LAK": 1.53, "HSE06": 1.4}}, {"line": "In 3d of atom 11", "is": "a metal with a share of the trapped electrons", "neighbours": "O at 2.09, 2.15, 2.22 and 2.27 Å; nearest metal Zn at 2.61 Å", "from_the_defect_Å": 2.78, "in_the_perfect_film": "O at 2.02, 2.10, 2.12, 2.19 and 2.26 Å; nearest metal Zn at 2.94 Å", "moved_from_there_Å": 0.66, "s_electrons_gained_in_r²SCAN": 0.12, "initial-state_shift_in_r²SCAN_eV": -0.15, "of_which_the_change_from_the_perfect_film_eV": -0.1, "shift_with_the_hole_eV": {"r²SCAN": -0.75, "LAK": -0.81, "HSE06": -0.88}}, {"line": "Zn 2p of atom 16", "is": "a metal with a share of the trapped electrons", "neighbours": "O at 2.01, 2.08 and 2.15 Å; nearest metal In at 2.61 Å", "from_the_defect_Å": 5.16, "in_the_perfect_film": "O at 1.96, 1.99, 2.12, 2.19 and 2.23 Å; nearest metal Zn at 2.85 Å", "moved_from_there_Å": 0.3, "s_electrons_gained_in_r²SCAN": 0.09, "initial-state_shift_in_r²SCAN_eV": 0.9, "of_which_the_change_from_the_perfect_film_eV": 0.58, "shift_with_the_hole_eV": {"r²SCAN": 0.16, "LAK": 0.13, "HSE06": 0.09}}], "other_atoms_within_4_Å": {"columns": "the atom (and its neighbours), its distance from the defect in Å, its initial-state shift in r²SCAN, and the change in that from the perfect film, in eV", "rows": ["O 115 (InZn3, was In2Zn2) 1.85 -0.73 -0.52", "Zn 68 (5 O, was 4 O) 2.28 -0.15 -0.23", "Zn 12 (4 O) 2.49 0.07 -0.16", "Zn 56 (4 O) 2.50 -0.22 -0.17", "Zn 20 (4 O, was 3 O) 2.53 -0.11 -0.96", "Zn 71 (4 O) 2.84 0.02 -0.09", "O 142 (InZn3) 2.88 -0.39 -0.62", "O 111 (Zn4) 2.98 -0.20 -0.17", "O 91 (Zn4) 2.98 0.12 0.03", "O 136 (Zn4) 3.01 -0.22 -0.29", "Zn 13 (4 O) 3.04 -0.24 -0.16", "O 121 (InZn2) 3.05 -0.43 0.19", "O 137 (InZn3) 3.15 -0.06 -0.58", "Zn 14 (5 O) 3.54 -0.37 -0.30", "O 102 (Zn4) 3.56 0.28 0.01", "O 93 (InZn3) 3.66 -0.51 -0.24", "Zn 27 (4 O) 3.75 -0.23 -0.36", "Zn 45 (4 O) 3.78 -0.07 0.24", "O 83 (Zn4) 3.82 -0.24 -0.01", "O 116 (Zn4) 3.85 -0.03 0.03", "Zn 41 (4 O) 3.90 -0.28 -0.11", "O 122 (InZn3) 4.00 -0.43 -0.12"]}, "initial-state_shifts_in_r²SCAN_of_the_cell's_77_O_other_than_a_hydroxyl's": {"mean_change_from_the_perfect_film_of_the_12_within_4_Å_eV": -0.19, "greatest_eV": {"here": 0.67, "at_the_same_sites_in_the_perfect_film": 0.56}, "number_over_+0.8_eV": {"here": 0, "at_the_same_sites_in_the_perfect_film": 0}}, "rough_addition_to_the_shifts_beside_the_defect_if_it_were_alone,_with_no_background_or_free_carriers,_as_a_point_charge_in_the_film's_calculated_static_permittivity_eV": -0.23, "mean_seconds_for_one_hole_on_16_vCPUs,_with_the_last_two_starting_from_r²SCAN's_orbitals": {"the start in PBEsol": 119, "r²SCAN": 175, "LAK": 277, "HSE06": 1403}, "run_times": ["r²SCAN ground state, with core levels and field gradients, in VASP, 2 runs (150 to 151 atoms): 383 to 516 s each on 16 vCPUs (AMD EPYC).", "single points with a core hole in r²SCAN, then LAK, then HSE06, in VASP, 3 runs (151 atoms): 1,561 to 2,288 s each on 16 vCPUs (AMD EPYC, Intel Xeon).", "LAK ground state, with core levels and field gradients, in VASP (151 atoms): 431 s on 16 vCPUs (Intel Xeon).", "HSE06 ground state, with core levels and field gradients, in VASP (151 atoms): 1,590 s on 16 vCPUs (AMD EPYC)."]}